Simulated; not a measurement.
{"formula": "Cs3Co2F9", "space_group": "C2/c", "property": "magnetic ground state among collinear orders", "method": {"name": "r²SCAN+U (U = 2.3 eV on Co)", "program": "dft", "known_error": "On oxides and halides with a U in our tests, it told rightly whether a magnet has a net moment or is an antiferromagnet in 158 of 184, missed measured ordered moments by 0.3 μB on average, and gave an order to 10 of 11 that really have none. Its competing phases and elements may have used any of our builds. Put on one zero, their energies agreed within 0.13 meV per atom in nine of ten, but about one magnetic run in fifty ended in another state."}, "notes": ["The moments are spins alone, and a site's is that within a sphere whose radius is about 0.4 of its atom's shortest bond.", "A label such as F2 counts that element's sites, in the structure's order.", "In our tests on five chlorides and bromides, the gap in r²SCAN with a U was up to 1.5 eV too narrow. We have tested no fluoride, whose gap may be several eV too narrow.", "With a U, an order of the d orbitals can distort a crystal far more than it really does."], "caution": "Some of these results are doubtful; see the notes after them.", "structure": {"cell": {"a": 11.609, "b": 10.949, "c": 7.966, "beta": 94.43}, "sites": [["Cs", "4e", 0, 0.0874, 0.25], ["Cs", "8f", 0.1721, 0.4239, 0.0945], ["Co", "8f", 0.0969, 0.2516, 0.653], ["F", "4e", 0, 0.6116, 0.25], ["F", "8f", 0.0655, 0.1826, 0.8812], ["F", "8f", 0.0751, 0.3208, 0.4441], ["F", "8f", 0.1596, 0.1022, 0.5867], ["F", "8f", 0.2298, 0.3173, 0.7543]], "relaxed_in": "r²SCAN+U (U = 2.3 eV on Co)", "starting_structure": "a calculated one from the Alexandria database"}, "values": {"magnetic_order": "ferromagnetic", "kind_of_order_is_decided_in_this_method": false, "net_moment_μB_per_formula_unit": 8.0, "magnetisation_T": 0.37, "site_moments_μB": {"Co": 3.06, "F2": 0.14, "F1": 0.12, "F3": 0.17, "F4": 0.13, "F5": 0.17}, "list_of_orders": [{"order": "spins opposed in none of the Co–Co pairs at 2.83 Å, none at 4.46 Å and half at 6.31 Å", "energy_meV_per_magnetic_atom": -0.1}, {"order": "spins opposed in none of the Co–Co pairs at 2.83 Å, none at 4.46 Å and all at 6.31 Å", "energy_meV_per_magnetic_atom": -0.1}, {"order": "spins opposed in none of the Co–Co pairs at 2.83 Å, all at 4.46 Å and none at 6.31 Å", "energy_meV_per_magnetic_atom": -0.1}, {"order": "spins opposed in none of the Co–Co pairs at 2.83 Å, all at 4.46 Å and all at 6.31 Å", "energy_meV_per_magnetic_atom": 0.0}, {"order": "parallel spins", "energy_meV_per_magnetic_atom": 0}, {"order": "spins opposed in all of the Co–Co pairs at 2.83 Å, all at 4.46 Å and all at 6.31 Å", "energy_meV_per_magnetic_atom": 0.2}]}, "ground_state": {"method": "r²SCAN+U", "program": "dft", "energy_above_hull_meV_per_atom": 10}, "notes_on_the_results": {"notes": ["By their coarse meshes of k-points, the list's energies can be several meV off.", "The lowest orders that were compared lie within 1 meV per magnetic atom of each other, so in this method the crystal would order only below about 10 K, if at all, unless other pairs of spins couple more strongly.", "The crystal's relaxation began in space group R-3c with 28 atoms in the primitive cell, and didn't keep that symmetry.", "The magnetic order is undecided, since the lowest states are too close to rank with confidence. One of them has opposed spins and no net moment, and the values are for another.", "This is the lowest state found from 12 collinear starts. The list's distances and energies, per Co, are from rougher runs with fewer k-points, on the structure relaxed from parallel spins. The differences below zero are too small for those runs to tell, and the lowest had no final run. In the rougher runs, an opposed order at +0.2 meV per Co has a gap in r²SCAN+U that is 0.11 eV wider than parallel spins'. The list leaves out further states, from +0.1 up.", "The electrons with a U may settle in several states, and this is the lowest that a search found in this cell. The orbitals with a U have less symmetry than the starting structure, and the atoms were free to follow."]}}